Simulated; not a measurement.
{"formula": "K2PmSmTe4", "space_group": "P2/m", "property": "band gap", "method": {"name": "HSE06, without phonons or spin–orbit coupling, but for the values that name the coupling", "program": "our DFT code", "known_error": "In our tests on six semiconductors with 4f electrons in the core, HSE06's gap was narrower than the measured one, mostly an edge of absorption, by 0.35 eV on average and by up to 0.6."}, "notes": ["Real 4f levels can lie within the gap, and absorb light below it.", "Coordinates of k are in the reciprocal axes of the conventional cell.", "The remaining notes are on the crystal's structure and ground state.", "Pm and Sm are calculated as trivalent, with their 4f electrons held in the core, so those moments and levels are left out. Their PAW files are pslibrary's, regenerated with an added f projector that was set by agreement with VASP.", "Sm's empty 4f level may really lie below the conduction band, and narrow the gap.", "The ground state's values with spin–orbit coupling are our DFT code's without it, plus the changes that VASP finds in r²SCAN, since our DFT code can't add it with our PAW files that hold 4f electrons in the core."], "caution": "The crystal's structure or ground state is in some doubt; see the notes after the results.", "values": {"band_gap_eV": 1.86, "gap_type": "direct", "valence_top_at": "Γ", "conduction_bottom_at": "Γ", "least_direct_gap_eV": 1.86, "band_gap_with_spin_orbit_eV": 1.57, "least_direct_gap_with_spin_orbit_eV": 1.57}, "structure": {"cell": {"a": 7.868, "b": 4.542, "c": 8.523, "beta": 107.92}, "sites": [["K", "1a", 0, 0, 0], ["K", "1e", 0.5, 0.5, 0], ["Pm", "1f", 0, 0.5, 0.5], ["Sm", "1g", 0.5, 0, 0.5], ["Te", "2m", 0.2402, 0, 0.7167], ["Te", "2n", 0.2626, 0.5, 0.2839]], "relaxed_in": "r²SCAN+rVV10", "starting_structure": "a calculated one from the Alexandria database"}, "ground_state": {"method": "r²SCAN+rVV10", "program": "our DFT code", "energy_above_hull_meV_per_atom": 0, "band_gap_eV": 1.49, "band_gap_with_spin_orbit_eV": 1.2, "magnetic_order_without_4f_moments": "none"}, "notes_on_the_results": {"notes": ["The conduction bands are as low at the zone-boundary point k = (0.5, 0.5, −0.5), to within 0.01 eV.", "The gap with spin–orbit coupling is HSE06's, less the 0.29 eV that the coupling takes from the gap in VASP's r²SCAN on this structure. That is only an estimate, and may be too wide, since VASP's band edges weren't searched for. The least direct gap with it is estimated in the same way. The coupling can't be added in our DFT code, since our PAW files with 4f electrons in the core are only scalar-relativistic.", "The remaining notes are on the crystal's structure and ground state.", "The ground state's band edges weren't searched for again with spin–orbit coupling, so its gap with that may be too wide."]}, "run_times": {"this_property": ["Our DFT code, HSE06 single point with band energies (8 atoms, 54 k-points, bands at 3 k-points): 3.3 min on 16 vCPUs (Intel Xeon)."]}}